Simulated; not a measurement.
{"formula": "SrMgAuSn2", "space_group": "I-4m2", "property": "optical response and colour of a metal", "method": {"name": "r²SCAN", "program": "dft", "known_error": "In our tests on 21 metals, its reflectance near 633 nm missed the measured one by 4 percentage points in the median, but by 19 to 28 in copper, TiN and AuAl₂, and in an earlier test by 38 in VN."}, "notes": ["The spectrum is that of independent particles, without local fields or spin–orbit coupling. The free electrons' damping isn't calculated, but taken as 0.1 eV. The transitions between bands are smeared by 0.1 eV, and their lifetimes, which would smooth peaks and dips, are left out.", "A reflectance is a flat surface's at normal incidence, and the colour is that of its mirror reflection in daylight. They and ε are means over polarisations. The film is free-standing and has that mean ε, and the sunlight is AM1.5G. The sphere is far smaller than the wavelength, and a value for a range is a mean over photon energy. The dip is the lowest clear local minimum from 390 to 750 nm, and its place is only rough.", "r²SCAN puts the filled d bands of Au too high, so any transitions from them begin too low, in a true metal by some tenths of an eV.", "The lowest plasmon is taken as the first energy at which ε₁ rises through zero with an ε₂ under 2, or under 5 if that zero is sharp. The strongest peak of energy loss can lie far higher. Over 8 eV ε₁ often grazes zero, so the plasmon can be many eV wide, and another zero could have counted. Its energy hasn't been tested against measurement."], "values": {"unscreened_plasma_energy_of_free_electrons_eV": 4.35, "least_unscreened_plasma_energy_over_polarisations_eV": 3.98, "polarisation_of_plasmon_and_onset": "across c", "lowest_plasmon_eV": 12.18, "interband_onset_eV": null, "reflectance_percent": {"450 nm": 48, "550 nm": 50, "633 nm": 45, "650 nm": 45}, "permittivity_at_633_nm": {"ε1": 2.1, "ε2": 16}, "dip_in_reflectance": {"wavelength_nm": 610, "reflectance_percent": 45}, "interband_ε2": {"0.5 eV": 10, "0.75 eV": 12, "1 eV": 13, "1.25 eV": 18, "1.5 eV": 21, "2 eV": 15, "3 eV": 13, "5 eV": 5.6}, "colour_CIELAB": {"L*": 75, "a*": -4, "b*": 0, "C*": 4}, "sunlight_absorbed_by_an_opaque_piece_percent": 49, "daylight_through_a_10_nm_film_percent": 28, "width_of_hyperbolic_range_eV": 0.0, "absorption_of_a_small_sphere_in_water_um2_per_um3": {"400 to 700 nm": 14, "700 to 1350 nm": 8.1}, "mean_interband_ε2_from_800_to_2500_nm": 15}, "structure": {"cell": {"a": 4.61, "c": 12.251}, "sites": [["Sr", "2a", 0, 0, 0], ["Mg", "2c", 0, 0.5, 0.25], ["Au", "2d", 0, 0.5, 0.75], ["Sn", "4e", 0, 0, 0.3841]], "relaxed_in": "r²SCAN", "starting_structure": "a calculated one from the Alexandria database"}, "ground_state": {"method": "r²SCAN", "program": "dft", "energy_above_hull_meV_per_atom": 48, "magnetic_order": "none"}, "notes_on_the_results": {"notes": ["The free electrons' plasma energy is 4.35 eV (4.5 across c and 4.0 along c). The plasmon is given for light polarised across c, where the crystal conducts best. That polarisation's ε₁ first rises through zero at 1.21 eV, but with an ε₂ of 9.6 that is too damped to count as a plasmon. The lowest zero that is sharp, or has little loss, is the plasmon at 12.18 eV.", "Up to 8 eV, the mean ε₂ of the transitions between bands has local peaks of 22 at 1.4 eV and 16 at 3.7 eV. For light polarised across c, the ε₂ of the transitions between bands is already over 1 at 0.3 eV, the lowest energy that is looked at, so no onset is given. A clear window, in which it stays under 1 just above the plasmon, is looked for only where the plasmon lies under 5 eV.", "At 633 nm, by axis, ε is 6.9 + 9.9i across c and −7.4 + 28i along c. Depending on the polarisation, it reflects 36% across c and 64% along c, a contrast of 28 points.", "The absorption of a small sphere of it in water has no strong, clear peak between 0.5 and 5 eV, but rises to 103 μm² per μm³ by 5 eV. The sphere's plasmon needs ε₁ near −3.5 and a small ε₂.", "From 1.58 eV to 3.69 eV, ε₁ is negative for one polarisation and positive for another, and that is the widest of several such stretches. But to count as hyperbolic it has to be larger in size than ε₂ in both, and no such range is 0.05 eV wide. Within that stretch it comes nearest at 2.34 eV, where ε is 7.1 + 15i across c and −8.6 + 18i along c."]}, "run_times": {"this_property": ["r²SCAN single point with independent-particle optics (5 atoms, 512 k-points, 76 bands, k·p interpolation between the k-points): 63 s on 4 vCPUs (AMD EPYC)."]}}